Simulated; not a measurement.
{"formula": "GdTi6Sn4", "space_group": "R-3m", "property": "surface energy and work function", "of": {"face": "(0 0 0 1)", "terminations": ["3 Ti, with Sn at 0.57 Å beneath it as cut", "GdSn2, with 3 Ti at 2.40 Å beneath it as cut"]}, "method": {"name": "r²SCAN on a slab", "program": "dft", "known_error": "In our r²SCAN tests on four faces of Fe and Ni, work functions were 0.25 to 1.0 eV too low, and Fe's mean surface energy matched measurement; other magnets' are untested."}, "notes": ["The surface stress is rough: in our test on one face of a metal, it went from 0.8 to 1.9 N/m with the mesh and the thickness.", "The moments are sizes, for each element's outermost atoms, however deep those lie. Each is within a sphere whose radius is about 0.4 of its atom's shortest bond, so a change in that bond at the face changes the value by that alone.", "The cut breaks 20.5 Ti–Sn (2.92 to 2.93 Å) and 3.4 Gd–Sn (2.96 Å) bonds per nm², for the two new faces together.", "The slab's two sides differ, so its energy and stress are their means, and any pair of numbers is in the order of the terminations.", "The slab is bare and stoichiometric. A learned potential (PET-OMat, with Tb for Gd) chose its cut and starting positions, from which r²SCAN relaxed it, with its middle held. A reconstruction may have been missed, and no other thickness was tried.", "The values leave out spin–orbit coupling.", "The remaining notes are on the crystal's structure and ground state.", "r²SCAN can give a metal moments that are too large, or that the real one lacks, and can choose the wrong order."], "caution": "Some of these results are doubtful; see the notes after them.", "structure": {"cell": {"a": 5.816, "c": 22.916}, "sites": [["Gd", "3a", 0, 0, 0], ["Ti", "18h", 0.1606, 0.8394, 0.4379], ["Sn", "6c", 0, 0, 0.1292], ["Sn", "6c", 0, 0, 0.3319]], "relaxed_in": "r²SCAN", "starting_structure": "a calculated one from the Open Quantum Materials Database", "slab": {"atoms": 22, "thickness_A": 15.3, "surface_cell": {"a": 5.82, "b": 5.82, "gamma": 120.0}}}, "values": {"mean_surface_energy_J_per_m2": 1.4, "work_function_eV": [4.13, 3.73], "mean_tensile_surface_stress_averaged_over_directions_N_per_m": 1.4, "outer_atoms_move_out_from_slab_middle_A": [{"Ti": -0.21}, {"Sn": -0.03, "Gd": 0.07}], "moment_within_spheres_of_topmost_atoms_μB": [{"Ti": 1.19, "Gd": 7.1}, {"Ti": 0.92, "Gd": 7.22}], "their_moment_within_spheres_in_the_crystal_μB": [{"Ti": 0.9, "Gd": 7.15}, {"Ti": 0.9, "Gd": 7.15}]}, "ground_state": {"method": "r²SCAN", "program": "dft", "energy_above_hull_meV_per_atom": 0, "magnetic_order": "ferrimagnetic", "kind_of_order_is_decided_in_this_method": false}, "notes_on_the_results": {"notes": ["The slab was started in the crystal's magnetic order, and no other was tried, but the spins of some Ti atoms near a face turned over.", "Another cut of this face gives 1.35 J/m².", "The remaining notes are on the crystal's structure and ground state.", "The magnetic order is undecided, since the lowest states are too close to rank with confidence."]}, "run_times": {"this_property": ["The learned potential PET-OMat, first guess at the structure, which DFT may not use (11 atoms): 8 s on 4 vCPUs (AMD EPYC).", "The learned potential PET-OMat, screening and relaxations of candidate slabs, 4 runs (at most 96 atoms): from 42 s (1 face) to 2.3 min (12 faces) on 16 vCPUs, summing to 4.7 min.", "r²SCAN relaxation in a fixed cell, 5 runs (spin-polarised, cell with vacuum): from 35 s (22 atoms, 49 k-points, 4 steps) to 9.3 min (66 atoms, 21 k-points, 7 steps) on 16 vCPUs (AMD EPYC), summing to 21 min.", "r²SCAN single point, 9 runs (spin-polarised): from 46 s (22 atoms, 100 k-points, cell with vacuum) to 7.3 min (66 atoms, 40 k-points, cell with vacuum) on 16 vCPUs (AMD EPYC), summing to 25 min.", "Together these used 13 vCPU-hours.", "These runs were for 5 cuts of its faces together."]}}